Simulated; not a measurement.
{"material": "amorphous Ti₀.₈Al₀.₂O₁.₉ on monolayer MoSe₂", "family": "amorphous insulators on monolayer channels", "design": {"channel": "MoSe2", "host": "Ti", "guest": "Al", "share": 0.2, "nitrogen": 0}, "what": "one periodic stack of amorphous Ti₀.₈Al₀.₂O₁.₉ and monolayer MoSe₂, with two interfaces", "formula": "Al8Mo12Ti32H8O80Se24", "method": "A stack is periodic, with one perfect trigonal prismatic sheet of 12 formula units between the two faces of a film of the insulator. The film was melted and quenched alone by the learned potential PET-MAD, with every mass set to 25 u, and four hydrogens on each face, which extra anions balance (two H₂O in an oxide). Restraints kept it within 21 Å, the anions apart, and each hydrogen on an anion near its face. That potential, with D3's dispersion, laid the sheet on the film and set the stack's height. Then r²SCAN+rVV10 relaxed its atoms for up to about eight steps at Γ, and r²SCAN at one other k-point lined up the sheet and the film's middle by the potentials at their atoms. The insulator's edges are medians over 6 cells of the glass alone, which PET-MAD quenched and r²SCAN relaxed. They are from PBE0 with 1/ε∞ of exact exchange, in one snapshot of PET-MAD's zero-point and 300 K vibrations. The sheet is cut from the 2H crystal, as r²SCAN+rVV10 relaxes that. Its edges are the free sheet's in HSE06, each moved as spin–orbit coupling moves r²SCAN's. The code is our DFT code, but for the crystal, the spin–orbit shifts and the glass's ε∞, which are VASP's.", "check_against_measurements": {"summary": "This method failed its check, against 20 barriers for holes by photoemission on MoS₂ and WS₂ of one or more layers. A change of insulator was 1.31 eV off (root mean square), where 0.5 was allowed and predicting no change gives 1.28. The values were 1.0 eV off, and the worst, one each of TiO₂ and ZnO, 2.5 eV. Three changes of channel on silica were 0.95 eV off, against 0.57. Six conduction edges by internal photoemission were from 0.4 eV too low to 1.4 eV too high. These figures are from before hydrogen was tethered to the anions in the melt. The channel's gap, which the barrier for electrons subtracts, is unchecked, as are the density, the permittivity and the bonds.", "properties": {}}, "caveats": ["The barriers rest on the dipoles of the film's faces, which the potential and the assumed amount of hydrogen set, and the standard errors leave that out. The potential feels no long-range field, and nothing keeps a film unpolarised. So a stack's barriers are for the film's middle, between faces whose own can differ by 2 eV. An insulator that is grown on a sheet may meet it quite differently, and its screening of the sheet's gap isn't included.", "A stack has a gap if r²SCAN gives it over 0.3 eV at its one k-point. The others are averaged in, and the mean is unsound if they are the majority.", "By our own rule, a cell is partly crystallised if its cations' strongest Bragg peak is over half a perfect crystal's. Glassy ones have 0.15 to 0.4 of it, and some lie between.", "The hybrid's gaps of these glasses can miss those of real films by about 2 eV either way. Silica's is 9.9 eV against a measured 8.9 (Afanas'ev and Stesmans, 2000).", "The quick quench leaves defects in some films, such as molecules of water, or silicon with under four anions."], "this_stack": {"electron_barrier_ev": 0.719, "hole_barrier_ev": 2.201, "r2scan_gap_at_one_k_point_ev": 1.745}, "mean_of_all_stacks": {"electron_barrier_ev": 0.104, "hole_barrier_ev": 2.815, "percent_with_a_gap": 100.0}, "partly_crystallised": false, "strongest_bragg_peak_of_the_cations": 0.191, "closest_pair_across_without_hydrogen": {"atoms": "Se–O", "angstrom": 2.91}, "hydrogens_on_no_anion": 0, "oxygens_with_two_or_more_hydrogens": 1, "quench_ps": 15.0, "structure_from_learned_potential": {"lattice_angstrom": [[11.46, 0.0, 0.0], [-5.73, 9.924, 0.0], [0.0, 0.0, 24.633]], "sites_fractional": [["Mo", 0.1895, 0.7128, 0.0609], ["Se", 0.8558, 0.3777, 0.9944], ["Se", 0.8546, 0.3777, 0.1288], ["Mo", 0.3561, 0.0465, 0.0607], ["Se", 0.0217, 0.7103, 0.9943], ["Se", 0.0228, 0.7124, 0.1276], ["Mo", 0.1886, 0.2108, 0.0621], ["Se", 0.8543, 0.8773, 0.9946], ["Se", 0.856, 0.8776, 0.1291], ["Mo", 0.3569, 0.5446, 0.062], ["Se", 0.0224, 0.2113, 0.9948], ["Se", 0.0218, 0.2113, 0.1292], ["Mo", 0.5225, 0.8777, 0.0609], ["Se", 0.189, 0.5435, 0.9948], ["Se", 0.1894, 0.5464, 0.1278], ["Mo", 0.5224, 0.3774, 0.062], ["Se", 0.1882, 0.0454, 0.9941], ["Se", 0.1887, 0.0441, 0.1286], ["Mo", 0.6888, 0.7106, 0.062], ["Se", 0.3555, 0.3771, 0.995], ["Se", 0.3556, 0.378, 0.1292], ["Mo", 0.8563, 0.0446, 0.0618], ["Se", 0.5224, 0.7099, 0.9943], ["Se", 0.5221, 0.7118, 0.1292], ["Mo", 0.6887, 0.2117, 0.0614], ["Se", 0.3562, 0.8787, 0.9934], ["Se", 0.3566, 0.8805, 0.1266], ["Mo", 0.855, 0.5441, 0.0616], ["Se", 0.523, 0.2125, 0.9939], ["Se", 0.522, 0.2107, 0.1288], ["Mo", 0.0221, 0.8782, 0.0612], ["Se", 0.6884, 0.5439, 0.9947], ["Se", 0.689, 0.5444, 0.1291], ["Mo", 0.0208, 0.3767, 0.0621], ["Se", 0.6899, 0.045, 0.9943], ["Se", 0.6882, 0.044, 0.128], ["O", 0.0531, 0.7114, 0.4865], ["Ti", 0.8429, 0.6442, 0.6688], ["O", 0.2663, 0.2589, 0.7798], ["Ti", 0.1143, 0.0821, 0.59], ["Al", 0.9261, 0.3564, 0.4884], ["O", 0.9992, 0.1823, 0.3274], ["Ti", 0.7247, 0.26, 0.3803], ["O", 0.0364, 0.4199, 0.2345], ["O", 0.3678, 0.4413, 0.6535], ["O", 0.228, 0.7426, 0.7538], ["Ti", 0.1506, 0.7934, 0.4141], ["Ti", 0.1625, 0.1079, 0.7413], ["O", 0.4914, 0.3908, 0.4257], ["O", 0.162, 0.9435, 0.4541], ["Ti", 0.2009, 0.1424, 0.4587], ["O", 0.54, 0.55, 0.3246], ["O", 0.4627, 0.2801, 0.7071], ["Ti", 0.6997, 0.0706, 0.6781], ["O", 0.7122, 0.5208, 0.7109], ["O", 0.709, 0.0378, 0.6059], ["O", 0.7994, 0.4796, 0.6234], ["O", 0.2322, 0.3021, 0.4803], ["O", 0.6706, 0.2152, 0.6847], ["O", 0.117, 0.9007, 0.5819], ["O", 0.3088, 0.1968, 0.5776], ["Ti", 0.1147, 0.7866, 0.7231], ["O", 0.5358, 0.8494, 0.4014], ["O", 0.3296, 0.5473, 0.2494], ["Ti", 0.6316, 0.3483, 0.6782], ["O", 0.8723, 0.2148, 0.5372], ["Ti", 0.7184, 0.0387, 0.5256], ["O", 0.3777, 0.5936, 0.3694], ["Ti", 0.9793, 0.8321, 0.8129], ["Ti", 0.2554, 0.8503, 0.6017], ["O", 0.1431, 0.9438, 0.7722], ["O", 0.0542, 0.0891, 0.4076], ["O", 0.7911, 0.3354, 0.4424], ["Ti", 0.371, 0.291, 0.6466], ["O", 0.3185, 0.8969, 0.3776], ["O", 0.8116, 0.7397, 0.6172], ["Ti", 0.7412, 0.8495, 0.6137], ["O", 0.5109, 0.99, 0.2888], ["O", 0.9344, 0.8012, 0.7146], ["O", 0.0265, 0.6463, 0.2487], ["O", 0.196, 0.1338, 0.6677], ["O", 0.8654, 0.3664, 0.3286], ["O", 0.5373, 0.9482, 0.717], ["O", 0.0174, 0.8555, 0.8838], ["Ti", 0.4559, 0.2234, 0.4038], ["Al", 0.1996, 0.3899, 0.5316], ["Ti", 0.6781, 0.5153, 0.3383], ["O", 0.3602, 0.7674, 0.6298], ["O", 0.0146, 0.9597, 0.3075], ["Ti", 0.043, 0.8561, 0.5093], ["Ti", 0.9675, 0.3163, 0.2929], ["Al", 0.9027, 0.805, 0.3407], ["O", 0.8124, 0.6519, 0.3014], ["O", 0.5409, 0.3282, 0.6113], ["O", 0.8318, 0.8389, 0.8013], ["O", 0.9864, 0.676, 0.7908], ["Ti", 0.3757, 0.8112, 0.7036], ["Ti", 0.3354, 0.8795, 0.2946], ["O", 0.5688, 0.0032, 0.4954], ["O", 0.1499, 0.444, 0.3255], ["O", 0.8818, 0.1781, 0.68], ["Al", 0.8595, 0.904, 0.7336], ["Ti", 0.3405, 0.4646, 0.3087], ["O", 0.7818, 0.8276, 0.382], ["O", 0.713, 0.8728, 0.5368], ["O", 0.1505, 0.6731, 0.5706], ["O", 0.2622, 0.2847, 0.2993], ["O", 0.5945, 0.6793, 0.4489], ["O", 0.2254, 0.6918, 0.321], ["O", 0.3833, 0.6475, 0.7079], ["O", 0.9756, 0.2831, 0.4315], ["O", 0.0182, 0.6547, 0.6671], ["O", 0.3151, 0.8029, 0.4774], ["O", 0.5694, 0.7113, 0.6175], ["Ti", 0.3949, 0.6073, 0.6252], ["O", 0.0226, 0.773, 0.3714], ["Ti", 0.126, 0.1217, 0.3341], ["O", 0.8039, 0.022, 0.4583], ["O", 0.6635, 0.507, 0.5238], ["O", 0.7984, 0.1353, 0.2584], ["Al", 0.7216, 0.4141, 0.5576], ["Ti", 0.453, 0.9261, 0.4352], ["O", 0.9952, 0.0658, 0.7479], ["Ti", 0.6246, 0.5355, 0.4583], ["Ti", 0.9889, 0.5272, 0.6023], ["O", 0.2593, 0.8932, 0.6757], ["O", 0.3297, 0.5371, 0.5604], ["Ti", 0.755, 0.8382, 0.4618], ["Al", 0.2184, 0.5803, 0.3716], ["O", 0.748, 0.5722, 0.4042], ["Ti", 0.5752, 0.7348, 0.3634], ["O", 0.0769, 0.0494, 0.5166], ["O", 0.6116, 0.3259, 0.349], ["O", 0.1169, 0.2587, 0.5831], ["O", 0.258, 0.9791, 0.2735], ["Al", 0.6693, 0.0094, 0.3026], ["Ti", 0.4523, 0.1708, 0.5479], ["Al", 0.1658, 0.6421, 0.4968], ["O", 0.1048, 0.4627, 0.5066], ["O", 0.1392, 0.6127, 0.4227], ["O", 0.5409, 0.1212, 0.4077], ["Ti", 0.9134, 0.1319, 0.4], ["O", 0.6279, 0.244, 0.5382], ["O", 0.0126, 0.3971, 0.6225], ["O", 0.9382, 0.0273, 0.6097], ["O", 0.2839, 0.1509, 0.3819], ["O", 0.6266, 0.8378, 0.3048], ["O", 0.2891, 0.7647, 0.2305], ["O", 0.3897, 0.9989, 0.5729], ["O", 0.8675, 0.7905, 0.4876], ["Ti", 0.1926, 0.5936, 0.2556], ["O", 0.8905, 0.4595, 0.5369], ["Ti", 0.9401, 0.2037, 0.6092], ["O", 0.7444, 0.9044, 0.688], ["O", 0.3852, 0.165, 0.4778], ["O", 0.7495, 0.108, 0.3622], ["H", 0.0683, 0.7435, 0.2488], ["H", 0.7817, 0.1317, 0.2199], ["H", 0.9458, 0.6165, 0.271], ["H", 0.3011, 0.0436, 0.2447], ["H", 0.3615, 0.2998, 0.7714], ["H", 0.3572, 0.5807, 0.7359], ["H", 0.9646, 0.862, 0.9129], ["H", 0.0369, 0.6459, 0.8122]]}, "structure_after_r2scan": {"lattice_angstrom": [[11.46, 0.0, 0.0], [-5.73, 9.924, 0.0], [0.0, 0.0, 24.633]], "sites_fractional": [["Mo", 0.2022, 0.7588, 0.0627], ["Se", 0.8679, 0.4247, 0.9947], ["Se", 0.867, 0.4235, 0.1301], ["Mo", 0.3689, 0.0917, 0.0615], ["Se", 0.0352, 0.7562, 0.9953], ["Se", 0.0354, 0.76, 0.1293], ["Mo", 0.2016, 0.2581, 0.0623], ["Se", 0.8668, 0.9233, 0.9951], ["Se", 0.8687, 0.9246, 0.1297], ["Mo", 0.3686, 0.5904, 0.0631], ["Se", 0.0349, 0.2576, 0.9945], ["Se", 0.0344, 0.2564, 0.1298], ["Mo", 0.5337, 0.9232, 0.0623], ["Se", 0.2014, 0.5905, 0.9957], ["Se", 0.1989, 0.5888, 0.1289], ["Mo", 0.5348, 0.4244, 0.0625], ["Se", 0.2019, 0.092, 0.9945], ["Se", 0.2021, 0.091, 0.1294], ["Mo", 0.7006, 0.7572, 0.0628], ["Se", 0.3685, 0.4249, 0.995], ["Se", 0.3683, 0.4233, 0.1303], ["Mo", 0.8688, 0.0911, 0.0619], ["Se", 0.5338, 0.7564, 0.9953], ["Se", 0.5343, 0.7577, 0.1307], ["Mo", 0.7012, 0.2585, 0.062], ["Se", 0.368, 0.9238, 0.9944], ["Se", 0.369, 0.9271, 0.1294], ["Mo", 0.8683, 0.5908, 0.0627], ["Se", 0.5353, 0.2589, 0.9944], ["Se", 0.5345, 0.2574, 0.1297], ["Mo", 0.0351, 0.9246, 0.0618], ["Se", 0.7018, 0.5913, 0.9952], ["Se", 0.7015, 0.5908, 0.1304], ["Mo", 0.0325, 0.4221, 0.0624], ["Se", 0.7009, 0.0907, 0.9949], ["Se", 0.7013, 0.0911, 0.1287], ["O", 0.0453, 0.6947, 0.4846], ["Ti", 0.8495, 0.6374, 0.6686], ["O", 0.2653, 0.2558, 0.778], ["Ti", 0.1116, 0.0642, 0.5912], ["Al", 0.9127, 0.3355, 0.4896], ["O", 0.9905, 0.165, 0.3277], ["Ti", 0.7235, 0.2458, 0.3804], ["O", 0.0353, 0.4167, 0.2369], ["O", 0.3534, 0.4182, 0.6537], ["O", 0.2256, 0.7278, 0.7564], ["Ti", 0.1412, 0.7751, 0.4117], ["Ti", 0.169, 0.1046, 0.7381], ["O", 0.4897, 0.3702, 0.4244], ["O", 0.1538, 0.9246, 0.4509], ["Ti", 0.1993, 0.1286, 0.4556], ["O", 0.5328, 0.5345, 0.3263], ["O", 0.4611, 0.267, 0.708], ["Ti", 0.6894, 0.0565, 0.6762], ["O", 0.7285, 0.5181, 0.7163], ["O", 0.6857, 0.0087, 0.6054], ["O", 0.8096, 0.4717, 0.6276], ["O", 0.232, 0.2893, 0.4783], ["O", 0.6678, 0.2044, 0.6821], ["O", 0.104, 0.881, 0.5831], ["O", 0.3343, 0.1731, 0.578], ["Ti", 0.1176, 0.7815, 0.7251], ["O", 0.5395, 0.8369, 0.4059], ["O", 0.3233, 0.5367, 0.2494], ["Ti", 0.6362, 0.3471, 0.6846], ["O", 0.8623, 0.1926, 0.5387], ["Ti", 0.7031, 0.0192, 0.5262], ["O", 0.3738, 0.5883, 0.3673], ["Ti", 0.9931, 0.8432, 0.8171], ["Ti", 0.231, 0.8184, 0.6072], ["O", 0.1495, 0.9438, 0.7719], ["O", 0.0495, 0.0747, 0.4071], ["O", 0.7753, 0.3138, 0.4453], ["Ti", 0.3831, 0.2831, 0.6438], ["O", 0.3129, 0.8764, 0.3766], ["O", 0.7993, 0.7196, 0.6178], ["Ti", 0.7274, 0.8293, 0.6138], ["O", 0.5089, 0.9809, 0.2897], ["O", 0.9449, 0.7987, 0.7102], ["O", 0.0301, 0.6487, 0.2425], ["O", 0.2015, 0.1224, 0.664], ["O", 0.8676, 0.3551, 0.3314], ["O", 0.5322, 0.9315, 0.7152], ["O", 0.0353, 0.896, 0.886], ["Ti", 0.4519, 0.2047, 0.3987], ["Al", 0.1952, 0.3744, 0.5296], ["Ti", 0.6728, 0.5008, 0.338], ["O", 0.3292, 0.7268, 0.636], ["O", 0.0061, 0.945, 0.3063], ["Ti", 0.0397, 0.8421, 0.5082], ["Ti", 0.9674, 0.3057, 0.2936], ["Al", 0.8955, 0.7904, 0.3393], ["O", 0.804, 0.6375, 0.3004], ["O", 0.566, 0.3685, 0.6204], ["O", 0.8439, 0.8393, 0.7989], ["O", 0.994, 0.6831, 0.7969], ["Ti", 0.3694, 0.7869, 0.7074], ["Ti", 0.333, 0.8692, 0.2934], ["O", 0.5562, 0.0051, 0.4962], ["O", 0.1476, 0.4202, 0.3296], ["O", 0.875, 0.16, 0.6756], ["Al", 0.8671, 0.8971, 0.7304], ["Ti", 0.3314, 0.4496, 0.3081], ["O", 0.7792, 0.815, 0.3823], ["O", 0.6973, 0.8537, 0.536], ["O", 0.1396, 0.6529, 0.5677], ["O", 0.2536, 0.2704, 0.2965], ["O", 0.5894, 0.6583, 0.448], ["O", 0.2172, 0.6746, 0.3165], ["O", 0.39, 0.6309, 0.7127], ["O", 0.9633, 0.2642, 0.4325], ["O", 0.0302, 0.6543, 0.6653], ["O", 0.3109, 0.7817, 0.4751], ["O", 0.556, 0.6955, 0.6191], ["Ti", 0.3812, 0.5849, 0.627], ["O", 0.016, 0.756, 0.3679], ["Ti", 0.1191, 0.1073, 0.3323], ["O", 0.7929, 0.0059, 0.4592], ["O", 0.6657, 0.4932, 0.5231], ["O", 0.7961, 0.1257, 0.2592], ["Al", 0.706, 0.399, 0.566], ["Ti", 0.4464, 0.9088, 0.4339], ["O", 0.0016, 0.0617, 0.7423], ["Ti", 0.6216, 0.5158, 0.4577], ["Ti", 0.9856, 0.5075, 0.6007], ["O", 0.2619, 0.886, 0.6799], ["O", 0.3211, 0.5205, 0.5609], ["Ti", 0.7458, 0.8219, 0.4612], ["Al", 0.211, 0.5664, 0.3687], ["O", 0.7463, 0.5576, 0.4037], ["Ti", 0.5679, 0.7179, 0.3632], ["O", 0.0894, 0.0398, 0.5165], ["O", 0.6117, 0.3116, 0.3468], ["O", 0.1212, 0.2416, 0.581], ["O", 0.2497, 0.9645, 0.2734], ["Al", 0.6663, 0.9975, 0.3022], ["Ti", 0.4374, 0.1157, 0.5398], ["Al", 0.1583, 0.6247, 0.4942], ["O", 0.094, 0.444, 0.5064], ["O", 0.1301, 0.5952, 0.4202], ["O", 0.536, 0.1029, 0.4023], ["Ti", 0.9055, 0.1139, 0.4006], ["O", 0.6078, 0.2241, 0.5531], ["O", 0.0187, 0.3819, 0.6208], ["O", 0.9369, 0.0107, 0.607], ["O", 0.2778, 0.1363, 0.3784], ["O", 0.6208, 0.8249, 0.3058], ["O", 0.3001, 0.768, 0.2283], ["O", 0.3669, 0.9469, 0.5725], ["O", 0.8659, 0.7853, 0.4882], ["Ti", 0.1946, 0.593, 0.2492], ["O", 0.8737, 0.4316, 0.5401], ["Ti", 0.9431, 0.1911, 0.6077], ["O", 0.7451, 0.8902, 0.6868], ["O", 0.3788, 0.1373, 0.4717], ["O", 0.7442, 0.0919, 0.3626], ["H", 0.0662, 0.7451, 0.2467], ["H", 0.7744, 0.1285, 0.2214], ["H", 0.9487, 0.6087, 0.2649], ["H", 0.2715, 0.0098, 0.2386], ["H", 0.3612, 0.2991, 0.7704], ["H", 0.3558, 0.5597, 0.7391], ["H", 0.9815, 0.9139, 0.9114], ["H", 0.0409, 0.6477, 0.8176]]}, "definitions": "The barrier for holes is the channel's valence edge less the insulator's, and that for electrons is the insulator's conduction edge less the channel's. By our own rule, the glass's valence edge passes over one filled level for every 20 anions, which in oxides usually puts it 0.2 to 0.7 eV under the highest, and with nitrogen can put it further. Its conduction edge passes over up to as many empty levels that are spread over fewer than ten atoms.", "run_times": ["r²SCAN and HSE06 on the channel in our DFT code, 2 runs (3 to 12 atoms): 10 to 58 s each on 16 vCPUs (AMD EPYC).", "melt, quench and vibrations of the glass with PET-MAD, 6 runs (116 atoms): 2,775 to 2,867 s each on 4 vCPUs (AMD EPYC).", "r²SCAN relaxation of the glass in our DFT code, 6 runs (116 atoms): 217 to 786 s each on 16 vCPUs (AMD EPYC, Intel Xeon).", "levels of the glass in our DFT code, once with HSE06 and twice with dielectric-dependent PBE0, 6 runs (116 atoms): 371 to 501 s each on 16 vCPUs (AMD EPYC, Intel Xeon).", "melt and quench of the film with PET-MAD, 16 runs (128 atoms): 1,087 to 7,118 s each on 4 vCPUs (AMD EPYC, Intel Xeon).", "relaxation of the sheet on the film with PET-MAD and D3, 16 runs (164 atoms): 238 to 1,160 s each on 4 vCPUs (AMD EPYC, Intel Xeon).", "r²SCAN+rVV10 relaxation of the stack in our DFT code, 16 runs (164 atoms): 81 to 197 s each on 16 vCPUs (AMD EPYC, Intel Xeon)."]}